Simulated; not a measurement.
{"formula": "Np2H2I3Cl", "space_group": "P3m1", "property": "effective masses", "method": {"name": "r²SCAN+rVV10 without spin–orbit coupling or phonons, as the bare bands' conductivity masses, averaged over each edge's carriers at 300 K", "program": "The DFT code and BoltzTraP2 26.3.1"}, "notes": ["A carrier's mass is the harmonic mean over directions.", "The distance to the next band is the least at one k-point, among the states within 0.1 eV of the edge.", "A density-of-states mass is that of one band with both spins which would hold as many carriers.", "Spin–orbit coupling splits a degenerate valence top, and can make the holes' density-of-states mass lighter.", "The moments are held in their order, which a real crystal may have lost at 300 K. Another order, even of nearly the same energy, can halve or double a heavy mass.", "Values are capped at 50 mₑ. A heavier mass is only rough, and the interpolation's noise can make it far too light.", "In reality an actinide's 5f bands are much changed by spin–orbit coupling and by correlation, which are left out, so the figures for any edge that is made of them are only a rough guide.", "The remaining notes are on the crystal's structure and ground state.", "A partly filled 5f shell has several states in r²SCAN, and a calculation can end in one that is up to 0.1 eV per atom above the lowest, with another gap and another ranking of the magnetic orders.", "The ground state's moments on neptunium are the spins alone, without the orbital moments that spin–orbit coupling brings. The real moments on neptunium, and their order, may be quite different, or they may vanish.", "r²SCAN puts the filled 5f levels of neptunium too high and the empty ones too low, so the real gap may be much wider than r²SCAN's, as it was by 1.5 to 2 eV in our tests of three dioxides.", "With spin–orbit coupling a gap in r²SCAN+rVV10 is usually too narrow, so it needn't be nearer the real one than the gap without.", "r²SCAN+rVV10 can choose the wrong magnetic order, or give one to a crystal that really has none."], "caution": "Some of these results are doubtful; see the notes after them.", "structure": {"cell": {"a": 4.05, "c": 14.833}, "sites": [["Np", "1a", 0, 0, 0], ["Np", "1a", 0, 0, 0.4728], ["H", "1b", "1/3", "2/3", 0.4775], ["H", "1c", "2/3", "1/3", 1.0016], ["I", "1b", "1/3", "2/3", 0.1466], ["I", "1b", "1/3", "2/3", 0.853], ["I", "1c", "2/3", "1/3", 0.6208], ["Cl", "1c", "2/3", "1/3", 0.3592]], "relaxed_in": "r²SCAN+rVV10", "starting_structure": "a calculated one from the Open Quantum Materials Database"}, "values": {"electron_mass_mₑ": 2.0, "electron_masses_by_direction_mₑ": {"in the ab plane": 1.4, "along c": 22}, "electron_density_of_states_mass_mₑ": 1.2, "effective_density_of_conduction_states_at_300_K_per_cm3": 3.2e+19, "conduction_bottom_at": "Γ", "distance_to_the_next_conduction_band_of_its_spin_eV": 0.23, "distance_to_the_conduction_bottom_of_the_other_spin_eV": 0.66, "hole_mass_mₑ": 11, "hole_masses_by_direction_mₑ": {"in the ab plane": 7.4, "along c": "over 50"}, "hole_density_of_states_mass_mₑ": 7.7, "effective_density_of_valence_states_at_300_K_per_cm3": 5.3e+20, "valence_top_at": "Γ", "distance_to_the_next_valence_band_of_its_spin_eV": 0.0, "distance_to_the_valence_top_of_the_other_spin_eV": 1.61}, "ground_state": {"method": "r²SCAN+rVV10", "program": "dft", "energy_above_hull_meV_per_atom": 5, "magnetic_order": "ferromagnetic", "kind_of_order_is_decided_in_this_method": false}, "notes_on_the_results": {"notes": ["Holes, whose edge lies at Γ: 7.41 mₑ in the ab plane and 1700 along c, with a harmonic mean of 11.1. Their density-of-states mass, that of one band with both spins which would hold as many carriers as all their valleys do, is 7.67 mₑ. Two bands of one spin meet at the edge, to within 5 meV. The other spin's edge lies about 1.61 eV lower.", "The gap of these bands, 1.34 eV, is well under HSE06's, 2.57, so their edges may be other states than the real ones, or have other shapes.", "The remaining notes are on the crystal's structure and ground state.", "The magnetic order is undecided, since the runs disagree on how the lowest states rank.", "The magnetic order is in doubt, since the runs that ranked the orders may have filled the orbitals differently.", "An earlier run with moments ended about 74 meV per atom below the ground state that is given, in a state of the electrons that the final runs didn't find again. So the crystal's energy is probably too high by about that, and the differences between its magnetic orders are in doubt."], "on_the_method": {"known_error": "We have no test on magnets or on bands as narrow as its holes', whose masses depend strongly on the functional, and whose real carriers often hop as small polarons."}}, "run_times": {"this_property": ["r²SCAN+rVV10 single point with band energies, 5 runs (8 atoms, 225 k-points, spin-polarised): from 28 s (bands at 36 k-points) to 1.8 min (bands at 320 k-points) on 16 vCPUs, summing to 6.6 min.", "r²SCAN+rVV10 single point with band energies (8 atoms, 225 k-points, bands at 1 k-point, spin-polarised): 3.6 min on 4 vCPUs (Intel Xeon).", "BoltzTraP2, band interpolation and Boltzmann transport (8 atoms, 13 bands, 125 irreducible k-points): 8 s on 4 vCPUs (Intel Xeon).", "Together these used 2.0 vCPU-hours."]}}